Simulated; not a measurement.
{"formula": "Li2Al2SeS3", "space_group": "C2", "property": "elastic stiffness", "method": {"name": "r²SCAN, from the stresses under strains of about 1% with the atoms relaxed, at 0 K", "program": "dft", "known_error": "In our tests of r²SCAN on semiconductors and insulators without moments, the bulk modulus was typically 6% from the measured one (167 crystals), and the shear modulus 4%, mostly too high (57)."}, "notes": ["The constants are the independent ones, in Voigt's notation, with x along a and y in the plane of a and b.", "The first three moduli are a polycrystal's, as Hill's means of Reuss's and Voigt's bounds, and they give the sound speeds and the Debye temperature. The hydrostatic bulk modulus is a single crystal's, in the limit of zero pressure. The minimum conductivity is Cahill's estimate of what vibrations alone would carry in the same solid fully disordered, at high temperature, and isn't the crystal's.", "An elastically stable crystal can still have unstable vibrations.", "The remaining notes are on the crystal's structure and ground state.", "The gap in r²SCAN is typically 20 to 30% too narrow, by our tests."], "values": {"bulk_modulus_GPa": 46.9, "shear_modulus_GPa": 23.3, "young_modulus_GPa": 60.0, "poisson_ratio": 0.29, "elastically_stable": true, "elastic_constants_GPa": {"C11": 84.1, "C12": 37.9, "C13": 25.4, "C22": 67.6, "C23": 31.9, "C33": 81.3, "C44": 28.9, "C55": 20.2, "C66": 34.4, "C15": -12.3, "C25": 5.7, "C35": 9.2, "C46": 4.6}, "density_g_per_cm3": 2.45, "hydrostatic_bulk_modulus_GPa": 46.7, "bulk_modulus_bounds_GPa": [46.7, 47.0], "shear_modulus_bounds_GPa": [20.8, 25.9], "universal_anisotropy_index": 1.2, "bulk_over_shear_modulus": 2.01, "young_moduli_along_x_y_z_GPa": [48.2, 41.2, 60.9], "linear_compressibilities_along_x_y_z_per_TPa": [5.47, 8.35, 7.6], "longitudinal_sound_speed_km_per_s": 5.64, "transverse_sound_speed_km_per_s": 3.09, "mean_sound_speed_km_per_s": 3.44, "debye_temperature_K": 374, "minimum_lattice_thermal_conductivity_W_per_m_K": 0.87}, "structure": {"cell": {"a": 11.726, "b": 5.616, "c": 5.679, "beta": 118.18}, "sites": [["Li", "4c", 0.1315, 0, 0.871], ["Al", "4c", 0.1272, 0.517, 0.3829], ["Se", "2a", 0, 0.2794, 0], ["S", "2b", 0, 0.7362, 0.5], ["S", "4c", 0.25, 0.2644, 0.7189]], "relaxed_in": "r²SCAN", "starting_structure": "a calculated one from the Open Quantum Materials Database"}, "ground_state": {"method": "r²SCAN", "program": "dft", "energy_above_hull_meV_per_atom": 5, "magnetic_order": "none"}, "run_times": {"this_property": ["r²SCAN relaxation in a fixed cell for the elastic constants, 9 runs (8 atoms, 120 k-points): from 4 s (1 step) to 13 s (5 steps) on 16 vCPUs, summing to 77 s."]}}